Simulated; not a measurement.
{"formula": "Mn2Rh4GaGe", "space_group": "R-3m", "property": "electric field gradients and quadrupole couplings", "method": {"name": "r²SCAN", "program": "dft", "known_error": "In our tests on 74 crystals, none a known magnet or with a U, 83 quadrupole couplings lay typically 10% from the measured ones, but small ones can be far off, and in four salts with nearly degenerate d orbitals Fe's Mössbauer splittings were mostly 1.6 to 3 times too large."}, "notes": ["The gradients are for atoms at rest. Vzz is the tensor's principal value of largest size. A coupling is the size of eQVzz/h, for the isotope's tabulated quadrupole moment Q (Stone, IAEA, INDC(NDS)-0833, 2021). A site's number counts its element's sites in the structure's order.", "The gradients are those of the magnetic state, whose order, uneven filling of the orbitals or slight distortion can give a site a gradient or an asymmetry that the structure's symmetry forbids. Where it makes a site's atoms differ, the largest is given. An NQR line leaves out the hyperfine field of that order, which would split it.", "The remaining notes are on the crystal's structure and ground state.", "r²SCAN can give a metal moments that are too large, or that the real one lacks, and can choose the wrong order."], "caution": "Some of these results are doubtful; see the notes after them.", "structure": {"cell": {"a": 4.261, "c": 20.856}, "sites": [["Mn", "6c", 0, 0, 0.2515], ["Rh", "6c", 0, 0, 0.1261], ["Rh", "6c", 0, 0, 0.3764], ["Ga", "3a", 0, 0, 0], ["Ge", "3b", 0, 0, 0.5]], "relaxed_in": "r²SCAN", "starting_structure": "a guess, made by putting other elements into another crystal's structure, and relaxing or resizing it with learned potentials"}, "values": {"sites": {"Mn": {"Vzz_1e21_V_per_m2": 0.12, "asymmetry": 0.0, "isotope": "55Mn", "quadrupole_coupling_size_MHz": 0.954, "highest_NQR_line_MHz": 0.286}, "Rh1": {"Vzz_1e21_V_per_m2": -1.28, "asymmetry": 0.0}, "Rh2": {"Vzz_1e21_V_per_m2": 1.23, "asymmetry": 0.0}, "Ga": {"Vzz_1e21_V_per_m2": 0.12, "asymmetry": 0.0, "Vzz_axis": "along c (towards a neighbouring Rh)", "isotope": "69Ga", "quadrupole_coupling_size_MHz": 0.476, "highest_NQR_line_MHz": 0.238}, "Ge": {"Vzz_1e21_V_per_m2": -0.58, "asymmetry": 0.0, "isotope": "73Ge", "quadrupole_coupling_size_MHz": 2.74, "highest_NQR_line_MHz": 0.457}}}, "ground_state": {"method": "r²SCAN", "program": "dft", "energy_above_hull_meV_per_atom": 0, "magnetic_order": "ferromagnetic"}, "notes_on_the_results": {"notes": ["By Löwdin's projections, Ga's p orbital along the axis of Vzz holds 0.84 electrons, and the two across it 0.83 each on average. These counts move charge from anions to cations, so they compare only between sites with like neighbours, and to about 0.03 electron. In our tests an imbalance of under 0.2 electron followed the gradient poorly.", "At Mn, Rh1, Rh2 and Ge, a coarser mesh of k-points may change the gradient by up to a quarter, or by 0.04 × 10²¹ V/m² where it is small."]}, "run_times": {"this_property": ["r²SCAN single point with electric field gradients, 2 runs (8 atoms, spin-polarised): 41 s (1,728 k-points) and 73 s (4,000 k-points) on 16 vCPUs (AMD EPYC).", "r²SCAN single point (8 atoms, 864 k-points, spin-polarised): 87 s on 4 vCPUs (AMD EPYC).", "Together these used 36 vCPU-minutes."]}}